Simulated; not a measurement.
{"formula": "Ba4UN4", "space_group": "C2/m", "property": "band gap", "method": {"name": "HSE06, without phonons or spin–orbit coupling", "program": "dft", "known_error": "In our tests HSE06 closed several narrow gaps, of up to 0.3 eV, and an optical one of 0.75 eV. A zero can also be false where the real crystal has a lower symmetry."}, "notes": ["The calculation keeps the crystal's symmetry, so it could miss a gap that needs orbitals or charges to order, or atoms to pair.", "The remaining notes are on the crystal's structure and ground state.", "In our tests against measurement, r²SCAN bound U₂N₃ too strongly, by 0.12 to 0.15 eV per atom, though it had UN's formation energy right.", "DFT can miss strong correlation in the 5f bands of uranium, so the real states at the Fermi level may be quite different."], "caution": "Some of these results are doubtful; see the notes after them.", "values": {"band_gap_eV": 0.0}, "structure": {"cell": {"a": 12.695, "b": 3.714, "c": 10.726, "beta": 111.6}, "sites": [["Ba", "4i", 0.222, 0, 0.8345], ["Ba", "4i", 0.4228, 0, 0.6749], ["U", "2a", 0, 0, 0], ["N", "4i", 0.1251, 0, 0.1835], ["N", "4i", 0.415, 0, 0.0651]], "relaxed_in": "r²SCAN+rVV10", "starting_structure": "a calculated one from the Alexandria database"}, "ground_state": {"method": "r²SCAN+rVV10", "program": "dft", "energy_above_hull_meV_per_atom": 0, "band_gap_eV": 0.0, "band_gap_with_spin_orbit_eV": 0.0, "magnetic_order": "ferromagnetic", "kind_of_order_is_decided_in_this_method": false}, "notes_on_the_results": {"notes": ["HSE06 loses the moments that r²SCAN+rVV10 has, so its result is for a state without any.", "The remaining notes are on the crystal's structure and ground state.", "The magnetic order is undecided, since no order with opposed spins was tried. DFT often gives a metal weak moments that the real one lacks, so this one's may not be real."]}, "run_times": {"this_property": ["HSE06 single point with band energies (9 atoms, 100 k-points, bands at 4 k-points, spin-polarised): 9.9 min on 16 vCPUs (AMD EPYC).", "PBEsol+U single point, 2 runs (9 atoms, 16 k-points, spin-polarised): 8 to 14 s each on 4 vCPUs.", "HSE06 single point (9 atoms, 100 k-points, spin-polarised): 4.0 min on 16 vCPUs (AMD EPYC).", "Together these used 3.7 vCPU-hours."]}}